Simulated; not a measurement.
{"formula": "Y2S3", "space_group": "P2_1/m", "property": "relaxed structure and ground state", "method": {"name": "PBE", "program": "VASP 6.6.1", "in_general": "The crystal is relaxed with density functional theory in VASP, a plane-wave PAW code, using PBE, a GGA functional, with spin. DFT starts from a learned potential's guess (PET-MAD or PET-OMat) where that lies near the starting structure, and from the starting structure too where the guess goes far. A few collinear magnetic orders are tried wherever a moment survives, and the relaxation keeps the starting symmetry unless such an order lowers it. All this is at 0 K, for perfectly ordered crystals, without zero-point energy, spin–orbit coupling, a Hubbard U or long-range dispersion forces. VASP gives the energies, forces and stresses, and our own optimiser moves the atoms and the cell, with the stress corrected for the finite cutoff."}, "values": {"volume_Å3_per_atom": 24.02, "density_g_per_cm3": 3.79, "formation_energy_eV_per_atom": -2.107, "band_gap_eV": 1.5, "least_direct_gap_eV": 1.5, "magnetic_order": "none"}, "structure": {"cell": {"a": 10.21, "b": 4.041, "c": 17.669, "beta": 98.62}, "sites": [["Y", "2e", 0.0137, 0.25, 0.1005], ["Y", "2e", 0.3104, 0.25, 0.479], ["Y", "2e", 0.3118, 0.25, 0.7801], ["Y", "2e", 0.3761, 0.25, 0.0702], ["Y", "2e", 0.6698, 0.25, 0.7181], ["Y", "2e", 0.9503, 0.25, 0.385], ["S", "2e", 0.1324, 0.25, 0.9685], ["S", "2e", 0.1817, 0.25, 0.3187], ["S", "2e", 0.2312, 0.25, 0.6274], ["S", "2e", 0.4483, 0.25, 0.925], ["S", "2e", 0.4929, 0.25, 0.2315], ["S", "2e", 0.5487, 0.25, 0.5754], ["S", "2e", 0.7895, 0.25, 0.8688], ["S", "2e", 0.8625, 0.25, 0.2178], ["S", "2e", 0.885, 0.25, 0.5328]], "relaxed_in": "PBE", "starting_structure": "a measured one from the Crystallography Open Database", "before_relaxation": {"space_group": "P2_1/m", "cell": {"a": 10.174, "b": 4.011, "c": 17.523, "beta": 98.6}, "sites": [["Y", "2e", 0.0132, 0.25, 0.102], ["Y", "2e", 0.3111, 0.25, 0.4797], ["Y", "2e", 0.3131, 0.25, 0.7798], ["Y", "2e", 0.375, 0.25, 0.0699], ["Y", "2e", 0.6711, 0.25, 0.719], ["Y", "2e", 0.9507, 0.25, 0.3847], ["S", "2e", 0.1337, 0.25, 0.9683], ["S", "2e", 0.1794, 0.25, 0.3155], ["S", "2e", 0.2326, 0.25, 0.6269], ["S", "2e", 0.4486, 0.25, 0.9243], ["S", "2e", 0.4923, 0.25, 0.232], ["S", "2e", 0.5495, 0.25, 0.5758], ["S", "2e", 0.7891, 0.25, 0.8698], ["S", "2e", 0.8629, 0.25, 0.2183], ["S", "2e", 0.8847, 0.25, 0.5333]]}}, "measured": ["Measured at 293 K: a = 10.174 Å, b = 4.011 Å, c = 17.523 Å and β = 98.60° (European Journal of Solid State and Inorganic Chemistry 29, 1015, 1992; COD 4030479). The relaxed volume is 1.9% larger. In the measured cell, the relaxed fractional coordinates put every atom within 0.06 Å of its measured place."], "notes_on_the_results": {"notes": ["Relaxed Y₂S₃: space group P2_1/m, 30 atoms in the primitive cell, 24.02 Å³ per atom, 3.79 g/cm³", "Neighbours: Y1 and Y3 have 6 S at 2.69 to 2.87 Å [YS₆ octahedron, angles 77 to 108°]. Y2, Y4 and Y6 have 7 S at 2.69 to 2.96 Å. Y5 has 6 S at 2.64 to 2.84 Å [YS₆ octahedron, angles 84 to 99°]. S1, S2 and S3 have 4 Y at 2.66 to 2.94 Å. S4 and S6 have 4 Y at 2.64 to 2.77 Å. S5 and S7 have 5 Y at 2.76 to 2.94 Å. S8 has 4 Y (2 at 2.70, 1 at 2.76 and 1 at 2.96 Å). S9 has 5 Y (1 at 2.79, 2 at 2.82 and 2 at 2.88 Å). The shortest Y–Y distance is 3.80 Å.", "Formation energy: −2.107 eV per atom, from hcp Y (space group P6_3/mmc) and orthorhombic S₈ (space group Fddd).", "Magnetism: no moments survive from a start with parallel spins.", "Band gap (PBE): 1.50 eV, direct, at Γ."]}, "run_times": {"this_calculation": ["VASP, PBE single point, 2 runs (30 atoms): 2.9 min (8 k-points, spin-polarised, light settings) and 7.0 min (30 k-points) on 32 vCPUs (Intel Xeon).", "The learned potential PET-OMat, finite-difference Hessian to precondition DFT's relaxation (30 atoms): 19 s on 4 vCPUs (Intel Xeon).", "VASP, PBE relaxation (30 atoms, 8 k-points, 8 steps): 19 min on 32 vCPUs (Intel Xeon).", "VASP, PBE single point with band energies (30 atoms, 16 k-points, bands at 57 k-points): 6.6 min on 32 vCPUs (AMD EPYC).", "Together these used 19 vCPU-hours."]}}